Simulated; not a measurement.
{"formula": "Tl2HgCl2", "space_group": "Cmcm", "property": "relaxed structure and formation energy", "method": {"name": "r²SCAN+rVV10", "program": "our DFT code"}, "notes": ["The values with spin–orbit coupling rest on a further run, with no atom moved. All the others leave it out. In our tests on six compounds, our DFT code and VASP differed by 0.01 eV per atom on average in the coupling's effect on the formation energy.", "The hull is built from a list of measured and predicted phases of these elements, in the same method. Most of those were relaxed by a learned potential and then loosely by DFT, which in a few left the potential's cell as it was.", "Without spin–orbit coupling, which lowers free atoms of Tl, Pb, Bi and Po, the cohesive energy is too high.", "A label such as Tl1 counts that element's sites, in the structure's order.", "The formation energy is relative to hcp Tl, solid Hg and Cl₂ molecules.", "Our list of phases has no other structure of this formula, so none was compared.", "Without spin–orbit coupling, the gap in r²SCAN+rVV10 of a halide of Tl or Pb is typically about 10% too narrow.", "With spin–orbit coupling a gap in r²SCAN+rVV10 is usually too narrow, so it needn't be nearer the real one than the gap without."], "values": {"formation_energy_eV_per_atom": -0.909, "energy_above_hull_meV_per_atom": 62, "cohesive_energy_eV_per_atom": 2.52, "band_gap_eV": 1.28, "gap_is_direct": false, "least_direct_gap_eV": 1.48, "density_g_per_cm3": 7.96, "volume_Å3_per_atom": 28.39, "magnetic_order": "none", "formation_energy_with_spin_orbit_eV_per_atom": -0.83, "band_gap_with_spin_orbit_eV": 1.04, "least_direct_gap_with_spin_orbit_eV": 1.17, "dimensions_of_bonding": 3, "is_polar": false, "nearest_neighbours_Å": {"Tl–Cl": 3.07, "Hg–Hg": 3.16}, "neighbours": {"Tl1": "4 Cl (2 at 3.07 and 2 at 3.09 Å) and 2 Hg at 3.47 Å [TlCl₄, all to one side, with angles of 76, 116 and 124°]", "Tl2": "8 Cl at 3.08 to 3.65 Å", "Hg": "2 Hg at 3.16 Å and 2 Tl at 3.47 Å", "Cl1": "6 Tl (2 at 3.07, 2 at 3.11 and 2 at 3.45 Å)", "Cl2": "6 Tl (2 at 3.08, 2 at 3.09 and 2 at 3.65 Å)"}, "shortest_distances_of_other_pairs_Å": {"Tl–Tl": 3.85}, "lowest_mixture_of_other_formulas": [{"formula": "TlCl", "space_group": "Pm-3m", "share_of_atoms": 0.8, "formation_energy_eV_per_atom": -1.214, "structure_is_from": "the Materials Project"}, {"formula": "Hg", "share_of_atoms": 0.2}], "energy_above_that_mixture_meV_per_atom": 62}, "structure": {"cell": {"a": 5.209, "b": 19.973, "c": 5.458}, "sites": [["Tl", "4c", 0, 0.0752, 0.25], ["Tl", "4c", 0, 0.2693, 0.25], ["Hg", "4c", 0, 0.4601, 0.25], ["Cl", "4c", 0, 0.6562, 0.25], ["Cl", "4c", 0, 0.852, 0.25]], "relaxed_in": "r²SCAN+rVV10", "before_relaxation": {"source": "a calculated one from the Alexandria database", "space_group": "P2_1/m", "cell": {"a": 6.314, "b": 4.568, "c": 12.76, "beta": 101.71}, "sites": [["Tl", "2e", 0.1441, 0.25, 0.2121], ["Tl", "2e", 0.2799, 0.25, 0.5884], ["Hg", "2e", 0.68, 0.25, 0.9745], ["Cl", "2e", 0.6535, 0.25, 0.2498], ["Cl", "2e", 0.7932, 0.25, 0.6272]]}}, "notes_on_the_results": {"notes": ["DFT reaches this structure both by itself and after a learned potential has taken the relaxation's first steps. No distortion of lower symmetry was looked for, except any that an order of spins or orbitals brings, so the crystal may be unstable against one.", "The crystal's relaxation began in space group P2_1/m with 10 atoms in the primitive cell, and ended within 0.03 Å of the higher symmetry of space group Cmcm.", "Through its 4 Cl, Tl1 shares a face with 1 Tl, edges with 4 Tl, and corners with 8 Tl (Tl–Cl–Tl 116 to 171°). Through its 8 Cl, Tl2 shares faces with 5 Tl, edges with 8 Tl, and corners with 4 Tl. That count leaves out Hg.", "The crystal's strongest bonds, judged by their lengths, formed layers before its relaxation, and now form a three-dimensional network. A bond that joins them, Tl–Cl, has shortened from 5.23 to 3.45 Å.", "No moments survive from a start with parallel spins.", "The band gap is indirect, from the zone-boundary point k = (0, 1, 0) to Γ. The least direct gap lies at a point near k = (0.06, 1, 0). Here k is in the reciprocal axes of the conventional cell."], "on_the_method": {"known_error": "On compounds with a large volume per atom in our tests, it missed measured formation enthalpies by 0.06 eV per atom and volumes by 1.7% on average. Its competing phases and elements may have used any of our builds. Put on one zero, their energies agreed within 0.13 meV per atom in nine of ten, but about one magnetic run in fifty ended in another state."}}, "run_times": {"relaxation_and_ground_state": ["The learned potential PET-MAD, first guess at the structure, which DFT may not use (10 atoms): 14 s on 4 vCPUs (AMD EPYC).", "Our DFT code, r²SCAN+rVV10 single point, 3 runs (10 atoms): from 8 s (24 k-points) to 17 s (32 k-points, spin-polarised) on 4 vCPUs, summing to 34 s.", "Our DFT code, r²SCAN+rVV10 relaxation, 4 runs (10 atoms): from 7 s (36 k-points, 3 steps) to 16 s (36 k-points, 15 steps) on 16 vCPUs, summing to 44 s.", "Our DFT code, r²SCAN+rVV10 relaxation, 2 runs (10 atoms, 24 k-points): 11 s (5 steps) and 30 s (14 steps) on 4 vCPUs (Intel Xeon).", "Our DFT code, r²SCAN+rVV10 single point with band energies (10 atoms, 36 k-points, bands at 96 k-points): 11 s on 16 vCPUs (Intel Xeon).", "Our DFT code, r²SCAN+rVV10 single point with band energies, 3 runs (10 atoms, 36 k-points): from 6 s (bands at 20 k-points) to 11 s (bands at 10 k-points) on 4 vCPUs, summing to 24 s.", "Our DFT code, r²SCAN+rVV10+SOC single point with band energies, 2 runs (10 atoms, 24 k-points): 9 s (bands at 13 k-points) and 14 s (with a search for the band edges over many further k-points) on 16 vCPUs (Intel Xeon).", "Together these used 28 vCPU-minutes."]}}